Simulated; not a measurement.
{"formula": "InAlWO6", "space_group": "P-31c", "property": "Bader charges", "method": {"name": "r²SCAN, with Bader's analysis of the density", "program": "our DFT code", "known_error": "In our tests on over 100 crystals, our DFT code's and VASP's mean charges of an element differed by 0.01 e in the median, and by about 0.3 e at most, in perchlorates, where our DFT code's match a calculation with all the electrons."}, "notes": ["A Bader charge is not an oxidation state: in a salt it's usually smaller, and in an alloy it also counts how the atoms share the space.", "Our own script averages the atoms' charges, and gives any maximum of the density on a bond between two like atoms of a non-metal or metalloid to those atoms.", "The values leave out spin–orbit coupling.", "The remaining notes are on the crystal's structure and ground state.", "In a wide-gap oxide of Ti, V, Nb, Ta, Mo or W, the gap in r²SCAN is typically 0 to 15% below the measured edge of absorption, by our tests."], "structure": {"cell": {"a": 4.982, "c": 9.185}, "sites": [["In", "2b", 0, 0, 0], ["Al", "2c", "1/3", "2/3", 0.25], ["W", "2d", "2/3", "1/3", 0.25], ["O", "12i", 0.0027, 0.36, 0.1375]], "relaxed_in": "r²SCAN", "starting_structure": "a calculated one from the Alexandria database"}, "values": {"mean_charges_e": {"In": 2.08, "Al": 2.6, "W": 3.17, "O": -1.31}, "mean_basin_volumes_Å3": {"In": 11.7, "Al": 3.1, "W": 8.5, "O": 12.6}}, "ground_state": {"method": "r²SCAN", "program": "our DFT code", "energy_above_hull_meV_per_atom": 12, "magnetic_order": "none"}, "run_times": {"this_property": ["Our DFT code, r²SCAN single point with Bader charges (18 atoms, 256 k-points): 21 s on 4 vCPUs (AMD EPYC)."]}}